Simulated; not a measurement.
{"formula": "AgCu3O2", "space_group": "R-3m", "property": "point defect", "of": {"defect": "O vacancy"}, "method": {"name": "DD-RSH-CAM supercell at one k-point, with the atoms held where r²SCAN left them after a search in PBEsol, and corrected for its size", "program": "VASP 6.6.1, with our DFT code for the band gap and the permittivities, and pydefect 0.10.1 for the correction", "known_error": "Seven anion vacancies' levels were 0.2 eV from measured ones on average."}, "notes": ["Charges from +2 to 0 were calculated, in a supercell of 54 atoms whose images lie 9.8 Å apart. There, at one mean-value k-point, away from Γ, VASP relaxed five defect structures with PBEsol, and then, with r²SCAN, the best at each charge that the defect held. A relaxation stops, often at its first step in the second functional, once it is predicted to gain under 4 meV more in the first or 8 meV in the second, and that gain is counted. One that runs out of steps may have up to 50 meV left. The size correction (after Kumagai and Oba) uses a static permittivity of 7.6 to 10.5 by axis.", "The remaining notes are on the crystal's structure and ground state.", "r²SCAN binds monovalent Cu in oxides too weakly against divalent Cu and the metal, by about 0.1 eV for each Cu atom in our test against measurement. So it makes Cu₂O unstable against CuO and Cu, though the real one is stable.", "r²SCAN puts Cu's and Ag's filled d levels too high, so such a compound's gap is typically 0.8 to 1.5 eV too narrow, and can close."], "caution": "Some of these results are doubtful; see the notes after them.", "values": {"host_band_gap_eV": 2.33, "stable_charges": [0], "further_charges_may_be_stable": true, "transition_levels": []}, "structure": {"cell": {"a": 5.671, "c": 9.123}, "sites": [["Ag", "3a", 0, 0, 0], ["Cu", "9e", 0.5, 0, 0], ["O", "6c", 0, 0, 0.2457]], "relaxed_in": "r²SCAN", "starting_structure": "a calculated one from the Open Quantum Materials Database"}, "ground_state": {"method": "r²SCAN", "program": "our DFT code", "energy_above_hull_meV_per_atom": 77, "magnetic_order": "none"}, "notes_on_the_results": {"notes": ["VASP then ran DD-RSH-CAM on one of the defect's structures and on the perfect cell, with the atoms held. Those are the states that were stable in r²SCAN or might become so, and the hybrid hasn't tested any other charge. The valence-band top is the perfect cell's highest level, moved by r²SCAN's step from its k-point to the true top, and the gap of 2.3 eV is DD-RSH-CAM's by our DFT code. DD-RSH-CAM's share of exact exchange falls from 100% at short range to 13% at long range, which is the inverse of the crystal's electronic permittivity, and is half way between at 0.4 Å. In our tests DD-RSH-CAM gives Cu₂O its measured gap, but makes those of CuCl, CuBr and CuI 0.5 to 0.8 eV too wide.", "The defect is neutral at every Fermi level, with no level found in the gap. No positive state was found to be stable in the gap. No negative state was found to be stable in the gap.", "Counting from the valence-band top, the study from r²SCAN's energies, in HSE06's gap of 1.9 eV, has no level in the gap.", "At a charge of 0, its 3 nearest Cu (at first 1.82 Å away) move about 0.3 Å inwards.", "No run was made at a negative charge, since the search stops where PBEsol shows no level of the defect's own for more electrons, so such a state isn't ruled out.", "The remaining notes are on the crystal's structure and ground state.", "The crystal's relaxation moved far from the starting structure."]}, "run_times": {"this_property": ["Our DFT code, r²SCAN DFPT permittivity and Born charges with their ground state (6 atoms, 7×7×7 k-mesh, further k-points of its own for the field's response): 13 s on 16 vCPUs (AMD EPYC).", "Our DFT code, RPA@r²SCAN dielectric matrix at one q-point with its ground state (6 atoms, 9 k-points, 760 empty bands, 150 eV screening cutoff): 21 s on 4 vCPUs (Intel Xeon).", "Our DFT code, DD-RSH-CAM single point (6 atoms, 175 k-points): 40 s on 16 vCPUs (Intel Xeon).", "Our DFT code, DD-RSH-CAM's screened stand-in single point with band energies (6 atoms, 175 k-points, bands at 4 k-points): 37 s on 16 vCPUs (AMD EPYC).", "Our DFT code, r²SCAN single point (6 atoms, 5×5×5 k-mesh): 5 s on 4 vCPUs (Intel Xeon).", "Our DFT code, HSE06 single point with band energies (6 atoms, 175 k-points, bands at 4 k-points): 43 s on 16 vCPUs (AMD EPYC).", "Our DFT code, r²SCAN single point with band energies (6 atoms, 200 k-points, bands at 4 k-points): 5 s on 4 vCPUs (Intel Xeon).", "Our DFT code, r²SCAN DFPT Γ-point phonons, permittivity and Born charges with their ground state (6 atoms, 7×7×7 k-mesh, further k-points of its own for the field's response): 22 s on 16 vCPUs (AMD EPYC).", "pydefect, finite-size charge corrections, 3 runs: 1 to 3 s each on 4 vCPUs (AMD EPYC), summing to 6 s.", "Its runs, timed or not, include those on the perfect crystal, and the semilocal search for the defect's structures."]}}